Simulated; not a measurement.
{"formula": "K2RhBr2Cl4", "space_group": "I4/mmm", "property": "band gap", "method": {"name": "HSE06, without phonons or spin–orbit coupling", "program": "dft", "known_error": "In our one test on a magnet of a 4d or 5d metal HSE06's gap was about 2 eV wider than the measured one, and in 44 magnetic insulators of 3d metals it missed by 0.7 eV on average."}, "notes": ["The least direct gap is taken within one spin.", "An atomic sphere holds only a third to three quarters of a 4d or 5d ion's spin.", "Coordinates of k are in the reciprocal axes of the conventional cell.", "The remaining notes are on the crystal's structure and ground state.", "Without a U, r²SCAN+rVV10 can turn an insulating oxide or halide with moments into a metal.", "r²SCAN+rVV10 can give a metal moments that are too large, or that the real one lacks, and can choose the wrong order."], "caution": "The crystal's structure or ground state is in some doubt; see the notes after the results.", "values": {"band_gap_eV": 0.52, "gap_type": "indirect", "valence_top_at": "Γ", "conduction_bottom_at": "zone-boundary point k = (0.5, 0.5, 0)", "least_direct_gap_eV": 0.59, "least_direct_gap_at": "Γ", "sizes_of_the_largest_moments_within_atomic_spheres_μB": {"Rh": 0.66}}, "structure": {"cell": {"a": 7.055, "c": 9.364}, "sites": [["K", "4d", 0, 0.5, 0.25], ["Rh", "2a", 0, 0, 0], ["Br", "4e", 0, 0, 0.2612], ["Cl", "8h", 0.2337, 0.2337, 0]], "relaxed_in": "r²SCAN+rVV10", "starting_structure": "a calculated one from the Alexandria database"}, "ground_state": {"method": "r²SCAN+rVV10", "program": "dft", "energy_above_hull_meV_per_atom": 35, "band_gap_eV": 0.0, "magnetic_order": "ferromagnetic"}, "notes_on_the_results": {"notes": ["Both edges belong to the minority spin.", "The structure was relaxed as a metal's, since r²SCAN+rVV10 leaves it no gap.", "The remaining notes are on the crystal's structure and ground state.", "The ground state leaves out spin–orbit coupling, which is strong on Rh, and can change or remove the moments, and with them the order and any gap."]}, "run_times": {"this_property": ["HSE06 single point with band energies, 2 runs (9 atoms, 4×4×4 k-mesh, spin-polarised): 57 s (bands at 4 k-points) and 70 s (bands at 6 k-points) on 16 vCPUs (Intel Xeon).", "PBEsol+U single point (9 atoms, 16 k-points, spin-polarised): 9 s on 4 vCPUs (Intel Xeon).", "HSE06 single point (9 atoms, 4×4×4 k-mesh, spin-polarised): 45 s on 16 vCPUs (Intel Xeon).", "Together these used 46 vCPU-minutes."]}}